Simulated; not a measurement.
{"formula": "SrLaSe2", "space_group": "R-3m", "property": "optical response and colour of a metal", "method": {"name": "r²SCAN+rVV10", "program": "dft", "known_error": "In our tests on 21 metals, its reflectance near 633 nm missed the measured one by 4 percentage points in the median, but by 19 to 28 in copper, TiN and AuAl₂, and in an earlier test by 38 in VN."}, "notes": ["The spectrum is that of independent particles, without local fields or spin–orbit coupling. The free electrons' damping isn't calculated, but taken as 0.1 eV. The transitions between bands are smeared by 0.1 eV, and their lifetimes, which would smooth peaks and dips, are left out.", "A reflectance is a flat surface's at normal incidence, and the colour is that of its mirror reflection in daylight. They and ε are means over polarisations. The film is free-standing and has that mean ε, and the sunlight is AM1.5G. The sphere is far smaller than the wavelength, and a value for a range is a mean over photon energy. The dip is the lowest clear local minimum from 390 to 750 nm, and its place is only rough.", "r²SCAN+rVV10 misplaces the f levels of La, so the transitions from or to them are unreliable.", "The lowest plasmon is taken as the first energy at which ε₁ rises through zero with an ε₂ under 2, or under 5 if that zero is sharp. The strongest peak of energy loss can lie far higher."], "values": {"unscreened_plasma_energy_of_free_electrons_eV": 3.8, "least_unscreened_plasma_energy_over_polarisations_eV": 3.38, "polarisation_of_plasmon_and_onset": "across c", "lowest_plasmon_eV": 1.53, "interband_onset_eV": null, "width_of_clear_window_above_plasmon_eV": 0.0, "reflectance_percent": {"450 nm": 10, "550 nm": 11, "633 nm": 17, "650 nm": 18}, "permittivity_at_633_nm": {"ε1": 0.94, "ε2": 2.1}, "dip_in_reflectance": {"wavelength_nm": 490, "reflectance_percent": 9}, "interband_ε2": {"0.5 eV": 1.5, "0.75 eV": 8.5, "1 eV": 2.4, "1.25 eV": 1.3, "1.5 eV": 1.1, "2 eV": 1.7, "3 eV": 0.66, "5 eV": 6.8}, "colour_CIELAB": {"L*": 41, "a*": 10, "b*": 6, "C*": 11}, "sunlight_absorbed_by_an_opaque_piece_percent": 62, "daylight_through_a_10_nm_film_percent": 83, "width_of_hyperbolic_range_eV": 0.0, "absorption_of_a_small_sphere_in_water_um2_per_um3": {"400 to 700 nm": 11, "700 to 1350 nm": 27}, "mean_interband_ε2_from_800_to_2500_nm": 3.1}, "structure": {"cell": {"a": 4.317, "c": 21.56}, "sites": [["Sr", "3a", 0, 0, 0], ["La", "3b", 0, 0, 0.5], ["Se", "6c", 0, 0, 0.2491]], "relaxed_in": "r²SCAN+rVV10", "starting_structure": "a calculated one from the Alexandria database"}, "ground_state": {"method": "r²SCAN+rVV10", "program": "dft", "energy_above_hull_meV_per_atom": 48, "magnetic_order": "none"}, "notes_on_the_results": {"notes": ["The free electrons' plasma energy is 3.80 eV (4.0 across c and 3.4 along c). The plasmon is given for light polarised across c, where the crystal conducts best. With the transitions between bands, the lowest plasmon lies at 1.53 eV, where that polarisation's ε₁ rises through zero and ε₂, with the free electrons' part, is 1.6. By axis, the lowest plasmons are: 1.53 eV across c and 1.63 eV along c.", "Up to 8 eV, the mean ε₂ of the transitions between bands has local peaks of 9.0 at 0.7 eV, 2.8 at 1.8 eV, 7.1 at 5.3 eV and 8.5 at 7.0 eV. For light polarised across c, the ε₂ of the transitions between bands is already over 1 at 0.3 eV, the lowest energy that is looked at, so no onset is given. But it falls under 1 higher up. Counting only energies below 5 eV, it stays there longest from 2.44 eV, and that stretch ends at 3.45 eV. It is over 1 at the plasmon, so no clear window, in which it would stay under 1, opens there.", "At 633 nm, by axis, ε is 0.10 + 2.9i across c and 2.6 + 0.57i along c. Depending on the polarisation, it reflects 23% across c and 6% along c, a contrast of 17 points.", "Between 0.5 and 5 eV, a small sphere of it in water absorbs with its most prominent peak at 1.31 eV, where its cross-section for each volume is 82 μm² per μm³ and ε is −3.4 + 1.5i for the polarisation that absorbs most. The sphere's plasmon needs ε₁ near −3.5 and a small ε₂.", "From 7.06 eV to 7.17 eV, ε₁ is negative for one polarisation and positive for another, and that is the widest of several such stretches. But to count as hyperbolic it has to be larger in size than ε₂ in both, and no such range is 0.05 eV wide. Within that stretch it comes nearest at 7.09 eV, where ε is −0.64 + 8.7i across c and 0.60 + 8.2i along c."]}, "run_times": {"this_property": ["r²SCAN+rVV10 single point with independent-particle optics (4 atoms, 500 k-points, 77 bands, k·p interpolation between the k-points): 78 s on 4 vCPUs (Intel Xeon)."]}}